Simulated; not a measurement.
{"property": "core-level binding energies and their shifts (XPS)", "surface": "bare Mo(110)", "species": "Hthd (2,2,6,6-tetramethyl-3,5-heptanedione (enol)), adsorbed whole. 2 of its C are each bonded to 1 Mo of the surface; 1 of its O is bonded to 3 Mo of the surface; 1 of its O is bonded to 1 Mo of the surface; 1 of its C is bonded to 2 Mo of the surface.", "structure_from": "r²SCAN+rVV10 in our DFT code relaxed it, after a search with a learned potential. It's the lowest structure found in which the adsorbate stays whole, and its reactions, which may lead lower, weren't searched for. In that functional it lies at -3.16 eV from the clean slab and the free adsorbate.", "series": ["Core levels after adsorption of the β-diketones on bare Mo(110), changing the end groups", "Core levels after adsorption of Hthd on the close-packed faces of bare metals, changing the metal", "Core levels after adsorption of Hthd on the metals, nitrides and oxides that meet in selective deposition, changing the surface"], "slab": "The slab was cut from the bulk crystal, with 4 atomic layers. The lowest 2 are held at the bulk's places. Its pattern was then repeated in a wider cell. Here its cell has 88 Mo, 11 C, 2 O and 20 H in all, on 1.54 nm², which makes 0.65 of the added species per nm².", "definition": "A binding energy is the energy that takes one electron out of that atom's core shell, with the other electrons relaxed and the nuclei held, as in the main line of an X-ray photoelectron spectrum (XPS). It counts from the Fermi level. For a shift from a gas, the clean face's work function is added. A shift is this line less the other, so that a positive one is a higher binding energy. Its initial-state part is the change in the depth of the shell's Kohn–Sham level without a hole, and its final-state part is the rest, which is negative where the hole is better screened. Satellites, multiplets and vibrations are left out.", "method": "Plane-wave PAW DFT in VASP 6.6.1, in r²SCAN, RPBE and PBEsol, all on that one structure, with a cutoff of 450 eV, real-space projectors, Gaussian smearing of 0.15 eV, a shifted 3×3 mesh, and the Coulomb kernel cut off across the vacuum. The PAW files are Mo_sv, C, O and H. Each energy is the difference of two self-consistent total energies, with and without the hole (ΔSCF). The hole is spherical and has no spin, and the rest of the core is frozen. The runs have no spin. The electron goes to the Fermi level. Our own classical correction, for a charge and its mirror image with the calculated dipole, takes out the repulsion of the hole's periodic images. Charges are Bader's, from critic2, and count the hole's own. They're only a rough guide to a shift, since a hole makes its atom's basin swell, and the border between two atoms of one element moves easily. So a species' gain of Bader electrons overstates what the hole draws from the slab, most of all where its atom is bonded to the surface. A bond here is a distance within about 0.4 Å of the sum of two covalent radii.", "scale": "The calculation gives only differences, so each functional is made to match one measured line of each element, which no shift depends on: O 1s at 539.9 eV in H2O gas (as given by Ozaki et al., 2016); C 1s at 290.84 eV in CH4 gas (as given by Wang and Chong, 2025); Mo 3d5/2 at 227.9 eV from the Fermi level in molybdenum (as given by the X-Ray Data Booklet).", "known_errors": "Our lab check was on faces of metals, clean and with atoms or small molecules. r²SCAN missed 19 measured shifts of the substrate's own top atoms by 0.07 eV on average, or 20% of their mean size (RPBE by 0.06 eV and PBEsol by 0.06 eV), and by 0.1 at most, and had the right sign in 15 of the 15 of 0.2 eV or more. It missed 34 binding energies by 0.20 eV on average, or 0.05% (RPBE by 0.26 eV and PBEsol by 0.27 eV), and by 0.7 at most. In a change of those from one species or surface to another it missed by 0.29 eV, or 23% of the changes' mean size. That met our own marks. It had no case like this one, with such a species on this sort of substrate, so these values' errors may be larger. On the molecules by which we chose the PAW files, r²SCAN's shifts differed on average from those of all-electron PySCF, whose whole core relaxes, by 0.03 eV for O (2%; 8 molecules; 0.05 eV in the final-state part alone), 0.05 eV for C (1%; 10 molecules; 0.03 eV in the final-state part alone) and 0.17 eV for Mo (3%; 4 molecules; 0.04 eV in the final-state part alone). In tests on Al, Cu or Ru, a line moved by 0.02 eV on average and 0.07 at most with the holes twice as far apart, at the same coverage (6 holes, in PBEsol); by 0.01 eV on average and 0.02 at most with a finer k-mesh (6 holes, in PBEsol); by 0.04 eV on average and 0.14 at most with a cutoff of 600 eV and exact projectors (6 holes, in r²SCAN). At the top of a tall species the holes' distance moved one by 0.11 eV. No thicker slab of a metal was tested. No shift of a surface species from a free molecule was checked against measurements, and such a one also has the error of the face's vacuum level. The lines are for this coverage, and include the field of the species in the other cells. In three PBEsol tests outside metals, a quarter of the coverage moved a line by 0.14 to 0.37 eV, or 14 to 27% of the species' change to the vacuum level. A line also depends on its structure: bonds 0.02 Å shorter moved one molecule's Hf 4f by 0.22 eV.", "substrate": {"about": "Its own lines are of a hole in a supercell of 64 atoms of the bulk crystal, at the slab's calculated lattice. The scales' crystals have lattices of their own, so even a pure metal's line can differ a little from the one that sets its scale.", "binding_energy_eV": {"Mo 3d5/2": {"r²SCAN": 227.9, "RPBE": 227.9, "PBEsol": 227.9}}, "clean_face's_work_function_eV": {"r²SCAN": 4.63, "RPBE": 4.45, "PBEsol": 4.74}, "work_function_with_the_species_in_r²SCAN_eV": 3.52}, "lines": [{"line": "O 1s", "atom": "O1", "which_is": "O in Hthd, bonded to C, and to 3 Mo of the surface", "atoms_like_it_with_itself": 1, "bond_lengths_ang": {"C": [1.42], "surface Mo": [2.1, 2.16, 2.56]}, "height_over_the_clean_face's_outermost_heavy_atom_ang": 1.6, "binding_energy_eV": {"r²SCAN": 531.53, "RPBE": 531.54, "PBEsol": 531.76}, "shifts": [{"from": "free Hthd's O bonded to C", "eV": {"r²SCAN": -0.8, "RPBE": -0.86, "PBEsol": -0.58}, "initial-state_part_in_r²SCAN_eV": 2.3, "final-state_part_in_r²SCAN_eV": -3.1}], "in_r²SCAN": {"bader_charge_without_and_with_the_hole_e": [-1.17, -0.77], "species'_gain_of_bader_electrons_with_the_hole": 0.68, "correction_for_the_hole's_images_already_included_eV": 0.0}}, {"line": "C 1s", "atom": "C2", "which_is": "C in Hthd, bonded to O and 2 C, and to Mo of the surface", "atoms_like_it_with_itself": 2, "bond_lengths_ang": {"O": [1.42], "C": [1.46, 1.54], "surface Mo": [2.18]}, "height_over_the_clean_face's_outermost_heavy_atom_ang": 2.1, "binding_energy_eV": {"r²SCAN": 285.15, "RPBE": 285.16, "PBEsol": 285.31}, "shifts": [{"from": "free Hthd's C bonded to O and 2 C (the mean of 2 such atoms, at 292.26 eV in r²SCAN, which lie from 292.21 to 292.31)", "eV": {"r²SCAN": -2.48, "RPBE": -2.42, "PBEsol": -2.21}, "initial-state_part_in_r²SCAN_eV": 0.46, "final-state_part_in_r²SCAN_eV": -2.94}], "in_r²SCAN": {"bader_charge_without_and_with_the_hole_e": [0.28, -0.62], "species'_gain_of_bader_electrons_with_the_hole": 0.85, "range_of_the_like_atoms'_initial-state_shifts_from_this_one_eV": [0.0, 0.17], "correction_for_the_hole's_images_already_included_eV": 0.0}}, {"line": "O 1s", "atom": "O3", "which_is": "O in Hthd, bonded to H and C, and to Mo of the surface", "atoms_like_it_with_itself": 1, "bond_lengths_ang": {"H": [0.97], "C": [1.48], "surface Mo": [2.29]}, "height_over_the_clean_face's_outermost_heavy_atom_ang": 2.0, "binding_energy_eV": {"r²SCAN": 533.59, "RPBE": 533.52, "PBEsol": 533.62}, "shifts": [{"from": "free Hthd's O bonded to H and C", "eV": {"r²SCAN": -0.09, "RPBE": -0.2, "PBEsol": 0.01}, "initial-state_part_in_r²SCAN_eV": 2.43, "final-state_part_in_r²SCAN_eV": -2.52}], "in_r²SCAN": {"bader_charge_without_and_with_the_hole_e": [-1.22, -0.82], "species'_gain_of_bader_electrons_with_the_hole": 0.64, "correction_for_the_hole's_images_already_included_eV": 0.0}}, {"line": "C 1s", "atom": "C4", "which_is": "C in Hthd, bonded to H and 2 C, and to 2 Mo of the surface", "atoms_like_it_with_itself": 1, "bond_lengths_ang": {"H": [1.08], "C": [1.46, 1.47], "surface Mo": [2.44, 2.48]}, "height_over_the_clean_face's_outermost_heavy_atom_ang": 2.2, "binding_energy_eV": {"r²SCAN": 284.26, "RPBE": 284.3, "PBEsol": 284.42}, "shifts": [{"from": "free Hthd's C bonded to H and 2 C", "eV": {"r²SCAN": -0.83, "RPBE": -0.87, "PBEsol": -0.66}, "initial-state_part_in_r²SCAN_eV": 1.89, "final-state_part_in_r²SCAN_eV": -2.72}], "in_r²SCAN": {"bader_charge_without_and_with_the_hole_e": [-0.24, -1.23], "species'_gain_of_bader_electrons_with_the_hole": 0.81, "correction_for_the_hole's_images_already_included_eV": 0.0}}, {"line": "C 1s", "atom": "C5", "which_is": "C in Hthd, bonded to 3 H and C", "atoms_like_it_with_itself": 6, "bond_lengths_ang": {"H": [1.09, 1.09, 1.1], "C": [1.53]}, "height_over_the_clean_face's_outermost_heavy_atom_ang": 3.6, "binding_energy_eV": {"r²SCAN": 284.9, "RPBE": 284.91, "PBEsol": 284.84}, "shifts": [{"from": "free Hthd's C bonded to 3 H and C (the one at 290.46 eV in r²SCAN, 1.53 Å from its heavy neighbour)", "eV": {"RPBE": -1.06, "PBEsol": -0.9}, "initial-state_part_in_r²SCAN_eV": 1.06, "final-state_part_in_r²SCAN_eV": -1.99}], "in_r²SCAN": {"bader_charge_without_and_with_the_hole_e": [0.0, -1.08], "species'_gain_of_bader_electrons_with_the_hole": 0.5, "range_of_the_like_atoms'_initial-state_shifts_from_this_one_eV": [-0.12, 0.26], "correction_for_the_hole's_images_already_included_eV": -0.05}}, {"line": "C 1s", "atom": "C6", "which_is": "C in Hthd, bonded to 4 C", "atoms_like_it_with_itself": 2, "bond_lengths_ang": {"C": [1.53, 1.53, 1.54, 1.54]}, "height_over_the_clean_face's_outermost_heavy_atom_ang": 3.4, "binding_energy_eV": {"r²SCAN": 285.45, "RPBE": 285.49, "PBEsol": 285.54}, "shifts": [{"from": "free Hthd's C bonded to 4 C (the one at 290.72 eV in r²SCAN, 1.53, 1.53, 1.54 and 1.54 Å from its heavy neighbours)", "eV": {"r²SCAN": -0.64, "RPBE": -0.72, "PBEsol": -0.57}, "initial-state_part_in_r²SCAN_eV": 1.27, "final-state_part_in_r²SCAN_eV": -1.91}], "in_r²SCAN": {"bader_charge_without_and_with_the_hole_e": [0.1, -0.96], "species'_gain_of_bader_electrons_with_the_hole": 0.6, "range_of_the_like_atoms'_initial-state_shifts_from_this_one_eV": [0.0, 0.17], "correction_for_the_hole's_images_already_included_eV": -0.04}}, {"line": "Mo 3d5/2", "atom": "Mo7", "which_is": "surface Mo bonded to 10 Mo, and to 2 C and O of the species", "atoms_like_it_with_itself": 1, "bond_lengths_ang": {"Mo": "2.69 to 3.21", "species C": [2.18, 2.48], "species O": [2.56]}, "height_over_the_clean_face's_outermost_heavy_atom_ang": 0.1, "binding_energy_eV": {"r²SCAN": 227.77, "RPBE": 227.75, "PBEsol": 227.75}, "shifts": [{"from": "the substrate's own line", "eV": {"r²SCAN": -0.13, "RPBE": -0.15, "PBEsol": -0.15}, "initial-state_part_in_r²SCAN_eV": 0.0, "final-state_part_in_r²SCAN_eV": -0.13}], "in_r²SCAN": {"bader_charge_without_and_with_the_hole_e": [0.28, -0.17], "correction_for_the_hole's_images_already_included_eV": 0.0}}, {"line": "Mo 3d5/2", "atom": "Mo8", "which_is": "surface Mo bonded to 10 Mo, and to 2 C of the species", "atoms_like_it_with_itself": 1, "bond_lengths_ang": {"Mo": "2.63 to 3.20", "species C": [2.19, 2.44]}, "height_over_the_clean_face's_outermost_heavy_atom_ang": 0.1, "binding_energy_eV": {"r²SCAN": 227.64, "RPBE": 227.64, "PBEsol": 227.63}, "shifts": [{"from": "the substrate's own line", "eV": {"r²SCAN": -0.26, "RPBE": -0.26, "PBEsol": -0.26}, "initial-state_part_in_r²SCAN_eV": -0.18, "final-state_part_in_r²SCAN_eV": -0.08}], "in_r²SCAN": {"bader_charge_without_and_with_the_hole_e": [0.28, -0.19], "correction_for_the_hole's_images_already_included_eV": 0.0}}, {"line": "Mo 3d5/2", "atom": "Mo9", "which_is": "surface Mo bonded to 10 Mo, and to 2 O of the species", "atoms_like_it_with_itself": 1, "bond_lengths_ang": {"Mo": "2.68 to 3.21", "species O": [2.16, 2.29]}, "height_over_the_clean_face's_outermost_heavy_atom_ang": 0.2, "binding_energy_eV": {"r²SCAN": 228.07, "RPBE": 228.04, "PBEsol": 228.06}, "shifts": [{"from": "the substrate's own line", "eV": {"r²SCAN": 0.17, "RPBE": 0.15, "PBEsol": 0.16}, "initial-state_part_in_r²SCAN_eV": 0.34, "final-state_part_in_r²SCAN_eV": -0.17}], "in_r²SCAN": {"bader_charge_without_and_with_the_hole_e": [0.39, -0.03], "correction_for_the_hole's_images_already_included_eV": 0.0}}, {"line": "Mo 3d5/2", "atom": "Mo10", "which_is": "surface Mo bonded to 10 Mo, and to O of the species", "atoms_like_it_with_itself": 1, "bond_lengths_ang": {"Mo": "2.62 to 3.18", "species O": [2.1]}, "height_over_the_clean_face's_outermost_heavy_atom_ang": 0.0, "binding_energy_eV": {"r²SCAN": 227.77, "RPBE": 227.77, "PBEsol": 227.77}, "shifts": [{"from": "the substrate's own line", "eV": {"r²SCAN": -0.12, "RPBE": -0.13, "PBEsol": -0.12}, "initial-state_part_in_r²SCAN_eV": -0.01, "final-state_part_in_r²SCAN_eV": -0.11}], "in_r²SCAN": {"bader_charge_without_and_with_the_hole_e": [0.26, -0.19], "correction_for_the_hole's_images_already_included_eV": 0.0}}], "agreement_of_the_functionals": {"shifts_whose_sign_they_agree_on": 9, "shifts_whose_sign_they_disagree_on": 0, "other_shifts_within_0.1_eV_of_zero_in_one_or_more": 1, "their_mean_span": "0.13 eV, or 21% of the shifts' mean size"}, "clean_face's_top_atoms'_binding_energies_in_r²SCAN_eV": ["Mo bonded to 10 Mo, 0.0 Å deep: 227.71", "Mo bonded to 14 Mo, 2.1 Å deep: 228.03"], "structure": {"about": "In Å, with z along the outward normal. The atoms with lines are numbered, and the rest of the species and the slab's nearest atoms follow.", "cell_ang": [[12.963, 0.0, 0.0], [-6.1, 11.862, 0.0], [0.0, 0.0, 23.0]], "atoms": ["O1 0.00 0.00 0.00", "C2 -0.35 1.25 0.57", "O3 2.62 0.57 0.45", "C4 0.76 2.20 0.58", "C5 2.55 4.07 2.02", "C6 -1.29 1.13 1.79", "Mo7 -0.66 2.01 -1.45", "Mo8 1.99 2.61 -1.49", "Mo9 1.61 -0.27 -1.42", "Mo10 -1.12 -0.83 -1.58", "C -1.42 2.48 2.49", "C -2.69 0.67 1.40", "C -0.70 0.09 2.75", "C 2.21 1.99 0.60", "C 3.03 2.65 1.73", "C 2.90 1.83 3.03", "C 4.50 2.72 1.34", "H -0.49 2.79 2.96", "H -2.18 2.41 3.27", "H -1.73 3.26 1.79", "H -2.67 -0.28 0.85", "H -3.20 1.45 0.79", "H -3.32 0.53 2.28", "H 0.32 0.36 3.04", "H -0.68 -0.90 2.29", "H -1.30 0.04 3.66", "H 0.49 3.13 1.05", "H 2.36 0.03 1.22", "H 3.32 0.83 2.93", "H 3.45 2.33 3.83", "H 1.86 1.75 3.33", "H 3.26 4.57 2.68", "H 2.49 4.67 1.09", "H 1.57 4.10 2.50", "H 5.13 3.01 2.19", "H 4.66 3.54 0.60", "H 4.89 1.76 0.97", "Mo 4.70 3.07 -1.53", "Mo -3.37 1.41 -1.56", "Mo 4.25 0.34 -1.58", "Mo 0.08 -1.80 -3.69", "Mo -1.45 -3.44 -1.58", "Mo 2.36 5.21 -1.57", "Mo -2.20 0.35 -3.69", "Mo -3.75 -1.31 -1.59", "Mo 1.24 -2.92 -1.59", "Mo -0.32 4.67 -1.62", "Mo 3.11 1.41 -3.67", "Mo 0.47 0.89 -3.67", "Mo 0.80 3.59 -3.75", "Mo -1.84 3.03 -3.73", "Mo 2.74 -1.28 -3.72", "Mo -2.61 -2.37 -3.74", "Mo 3.49 4.10 -3.71", "Mo 3.89 -2.37 -1.59", "Mo 5.04 5.74 -1.59", "Mo -2.98 4.10 -1.58", "Mo -6.03 0.86 -1.59", "Mo 7.33 3.58 -1.58"]}, "run_times": ["the ground state of a slab in VASP, in PBEsol and then RPBE and then r²SCAN (121 atoms): 6,834 s on 16 vCPUs (AMD EPYC).", "a core hole of a slab in VASP, in PBEsol and then RPBE and then r²SCAN, 10 runs (121 atoms): 5,148 to 11,510 s each on 16 vCPUs (AMD EPYC, Intel Xeon)."]}